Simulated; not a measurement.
{"formula": "Nb2MoZn", "space_group": "P4/mmm", "property": "relaxed structure and formation energy", "method": {"name": "r²SCAN", "program": "dft", "known_error": "On alloys and other crystals with few anions or none in our tests, it missed measured formation enthalpies by 0.05 eV per atom and volumes by 1.5% on average. Its competing phases and elements may have used any of our builds. Put on one zero, their energies agreed within 0.13 meV per atom in nine of ten, but about one magnetic run in fifty ended in another state."}, "notes": ["A learned potential took the relaxation's first steps, and DFT finished it. No distortion of lower symmetry was looked for, except any that an order of spins or orbitals brings, so the crystal may be unstable against one.", "The hull is built from a list of measured and predicted phases of these elements, in the same method. Most of those were relaxed by a learned potential and then loosely by DFT, which in a few left the potential's cell as it was.", "In our tests the cohesive energies of 22 transition metals missed by 0.4 eV per atom on average, and a compound carries its elements' errors in proportion.", "The states at the Fermi level are averaged over about 0.1 eV.", "The formation energy is relative to bcc Nb, bcc Mo and hcp Zn.", "Our list of phases has no other structure of this formula, so none was compared."], "values": {"formation_energy_eV_per_atom": -0.091, "energy_above_hull_meV_per_atom": 72, "cohesive_energy_eV_per_atom": 5.08, "band_gap_eV": 0.0, "states_at_fermi_level_per_eV_per_atom": 0.4, "unenhanced_sommerfeld_coefficient_mJ_per_K2_per_mol_of_atoms": 0.93, "density_g_per_cm3": 8.79, "volume_Å3_per_atom": 16.4, "magnetic_order": "none", "dimensions_of_bonding": 3, "is_polar": false, "nearest_neighbours_Å": {"Nb–Mo": 2.77, "Nb–Zn": 2.79}, "neighbours": {"Nb": "4 Mo at 2.77 Å, 4 Zn at 2.79 Å and 6 Nb (1 at 3.01, 1 at 3.08 and 4 at 3.28 Å)", "Mo": "8 Nb at 2.77 Å, 2 Zn at 3.05 Å and 4 Mo at 3.28 Å", "Zn": "8 Nb at 2.79 Å, 2 Mo at 3.05 Å and 4 Zn at 3.28 Å"}, "lowest_mixture_of_other_formulas": [{"formula": "Nb6Zn7", "space_group": "R-3m", "share_of_atoms": 0.464, "formation_energy_eV_per_atom": -0.204, "structure_is_from": "the Materials Project"}, {"formula": "Nb5Mo4", "space_group": "P-3m1", "share_of_atoms": 0.321, "formation_energy_eV_per_atom": -0.125, "structure_is_by_analogy": true}, {"formula": "NbMo", "space_group": "Pm-3m", "share_of_atoms": 0.214, "formation_energy_eV_per_atom": -0.13, "structure_is_from": "OQMD"}], "energy_above_that_mixture_meV_per_atom": 72}, "structure": {"cell": {"a": 3.281, "c": 6.094}, "sites": [["Nb", "2g", 0, 0, 0.2471], ["Mo", "1c", 0.5, 0.5, 0], ["Zn", "1d", 0.5, 0.5, 0.5]], "relaxed_in": "r²SCAN", "before_relaxation": {"source": "a calculated one from the Alexandria database", "space_group": "P4/mmm", "cell": {"a": 3.303, "c": 6.133}, "sites": [["Nb", "2g", 0, 0, 0.2467], ["Mo", "1c", 0.5, 0.5, 0], ["Zn", "1d", 0.5, 0.5, 0.5]]}}, "notes_on_the_results": {"notes": ["No lower state came from starting with parallel spins."]}, "run_times": {"relaxation_and_ground_state": ["The learned potential PET-MAD, first guess at the structure, which DFT may not use (4 atoms): 12 s on 4 vCPUs (AMD EPYC).", "r²SCAN single point, 4 runs (4 atoms): from 6 s (486 k-points, light settings) to 9 s (486 k-points, spin-polarised, light settings) on 4 vCPUs (Intel Xeon), summing to 33 s.", "r²SCAN relaxation (4 atoms, 576 k-points, 6 steps): 14 s on 4 vCPUs (Intel Xeon).", "r²SCAN relaxation (4 atoms, 3,150 k-points, 6 steps): 14 s on 16 vCPUs (Intel Xeon).", "r²SCAN single point with band energies (4 atoms, 648 k-points, bands at 306 k-points): 10 s on 4 vCPUs (Intel Xeon).", "Together these used 8.3 vCPU-minutes."]}}